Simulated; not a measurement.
{"formula": "CaFeSi2O6", "space_group": "C2/c", "property": "a calculation that gave no result", "of": "the electronic and static permittivities, Born charges and optical vibrations at Γ", "method": {"name": "the dielectric response, starting from the crystal as relaxed in RPBE", "program": "our DFT code", "in_general": "Perturbation theory gives the electronic permittivity and, except in most magnets, the Born charges. Where it can't take the ground state's functional, another stands in. Harmonic vibrations give the ions' part. Against measurements, r²SCAN's electronic permittivity was typically 5% off (HSE06's 2%), at worst 31% high or 66% low, and the top frequency 3%. Across 120 crystals, r²SCAN's static permittivity was typically 4% off below 20, and 21% above. Our DFT code gives the electrons' response and force constants. A repeat uses VASP. Our own scripts take slopes where runs give only forces or Berry phases, impose symmetry and sum rules, find the modes, and apply Gonze and Lee's formulas."}, "notes": ["Its times may leave out other runs that it had begun."], "structure": {"cell": {"a": 10.128, "b": 9.199, "c": 5.353, "beta": 105.32}, "sites": [["Ca", "4e", 0, 0.204, 0.25], ["Fe", "4e", 0, 0.5891, 0.25], ["Si", "8f", 0.2114, 0.0926, 0.7628], ["O", "8f", 0.1216, 0.4078, 0.155], ["O", "8f", 0.1342, 0.2452, 0.6772], ["O", "8f", 0.1513, 0.0154, -0.0025]], "relaxed_in": "RPBE", "starting_structure": "a measured one from the Crystallography Open Database"}, "notes_on_the_results": {"notes": ["The electrons, or their response, did not reach self-consistency."]}, "run_times": {"this_calculation": ["Our DFT code, RPBE DFPT Γ-point phonons, permittivity and Born charges with their ground state, with its SCF unconverged, 2 runs (40 atoms, 84 k-points, spin-polarised): 4.1 to 5.4 min each on 16 vCPUs (AMD EPYC)."]}}